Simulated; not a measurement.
{"formula": "Tl4Ta2S11", "space_group": "P-1", "property": "relaxed structure and ground state", "method": {"name": "PBE", "program": "VASP 6.6.1", "in_general": "The crystal is relaxed with density functional theory in VASP, a plane-wave PAW code, using PBE, a GGA functional, with spin. DFT starts from a learned potential's guess (PET-MAD or PET-OMat) where that lies near the starting structure, and from the starting structure too where the guess goes far. A few collinear magnetic orders are tried wherever a moment survives, and the relaxation keeps the starting symmetry unless such an order lowers it. All this is at 0 K, for perfectly ordered crystals, without zero-point energy, spin–orbit coupling, a Hubbard U or long-range dispersion forces. VASP gives the energies, forces and stresses, and our own optimiser moves the atoms and the cell, with the stress corrected for the finite cutoff.", "caveats": ["Spin–orbit coupling, which is left out, may narrow this gap. In our tests on 202 insulators with thallium, pooled over methods from PBE and r²SCAN to hybrids and G₀W₀, it took 0.15 eV off the gap in the median, and up to 1.0."]}, "structure": {"cell": {"a": 8.231, "b": 9.21, "c": 13.499, "alpha": 72.29, "beta": 89.26, "gamma": 84.86}, "sites": [["Tl", "2i", -0.0018, 0.26, 0.392], ["Tl", "2i", 0.2707, 0.5773, 0.9147], ["Tl", "2i", 0.2879, 0.0341, 0.9241], ["Tl", "2i", 0.4548, 0.241, 0.5239], ["Ta", "2i", 0.1664, 0.8881, 0.3083], ["Ta", "2i", 0.3732, 0.6424, 0.193], ["S", "2i", 0.0149, 0.3132, 0.6206], ["S", "2i", 0.0799, 0.9309, 0.7545], ["S", "2i", 0.1104, 0.5798, 0.1449], ["S", "2i", 0.1152, 0.8133, 0.1277], ["S", "2i", 0.1383, 0.1295, 0.1681], ["S", "2i", 0.227, 0.9563, 0.454], ["S", "2i", 0.2306, 0.6049, 0.3846], ["S", "2i", 0.4046, 0.505, 0.6885], ["S", "2i", 0.4501, 0.3654, 0.2503], ["S", "2i", 0.452, 0.865, 0.2468], ["S", "2i", 0.4965, 0.2878, 0.9656]], "relaxed_in": "PBE", "starting_structure": "a measured one from the Crystallography Open Database", "before_relaxation": {"space_group": "P-1", "cell": {"a": 7.837, "b": 8.902, "c": 13.176, "alpha": 72.69, "beta": 88.74, "gamma": 85.67}, "sites": [["Tl", "2i", 0.0016, 0.2809, 0.382], ["Tl", "2i", 0.249, 0.5836, 0.9148], ["Tl", "2i", 0.2805, 0.0342, 0.9317], ["Tl", "2i", 0.4362, 0.2377, 0.5264], ["Ta", "2i", 0.1626, 0.8912, 0.3095], ["Ta", "2i", 0.3792, 0.6347, 0.1955], ["S", "2i", 0.027, 0.3195, 0.6167], ["S", "2i", 0.0966, 0.9327, 0.7501], ["S", "2i", 0.104, 0.5601, 0.1519], ["S", "2i", 0.107, 0.8018, 0.13], ["S", "2i", 0.1286, 0.1423, 0.1677], ["S", "2i", 0.2274, 0.9607, 0.4554], ["S", "2i", 0.2299, 0.5995, 0.3903], ["S", "2i", 0.3858, 0.5087, 0.6865], ["S", "2i", 0.4588, 0.3504, 0.2578], ["S", "2i", 0.4595, 0.8722, 0.243], ["S", "2i", 0.4888, 0.2976, 0.967]]}}, "values": {"volume_Å3_per_atom": 28.55, "density_g_per_cm3": 5.24, "formation_energy_eV_per_atom": -0.577, "band_gap_eV": 1.52, "least_direct_gap_eV": 1.55, "magnetic_order": "none"}, "measured": ["Measured at an unlisted temperature: a = 7.837 Å, b = 8.902 Å, c = 13.176 Å, α = 72.69°, β = 88.74° and γ = 85.67° (Teske and Bensch, Zeitschrift für anorganische und allgemeine Chemie 627, 385, 2001; COD 1535383). The relaxed volume is 10.9% larger. In the measured cell, the relaxed fractional coordinates put every atom within 0.20 Å of its measured place."], "notes_on_the_results": {"notes": ["Relaxed Tl₄Ta₂S₁₁: space group P-1, 34 atoms in the primitive cell, 28.55 Å³ per atom, 5.24 g/cm³", "Neighbours: Tl1 has 9 S (4 at 3.12 to 3.28 and 5 at 3.71 to 3.88 Å) [1 more S at 3.99 Å]. Tl2 and Tl3 have 6 S at 3.01 to 3.55 Å [1 more S at 3.76 to 3.82 Å]. Tl4 has 5 S at 3.01 to 3.52 Å [3 more S at 3.65 to 3.76 Å]. Ta1 and Ta2 have 7 S at 2.31 to 2.77 Å [distorted TaS₇ pentagonal bipyramid]. S1 and S3 have 1 S at 2.09 to 2.10 Å, 1 Ta at 2.43 to 2.44 Å (S–S–Ta 67°) and 1 Tl at 3.28 to 3.37 Å. S2 has 1 S at 2.10 Å, 1 Ta at 2.49 Å (S–S–Ta 64°) and 3 Tl (1 at 3.12, 1 at 3.28 and 1 at 3.55 Å). S4 has 1 S at 2.10 Å, 2 Ta at 2.52 and 2.77 Å and 2 Tl at 3.28 and 3.48 Å. S5 and S8 have 1 S at 2.10 Å, 1 Ta at 2.44 to 2.46 Å (S–S–Ta 65 to 66°) and 2 Tl at 3.37 to 3.82 Å. S6 has 1 Ta at 2.31 Å and 3 Tl (1 at 3.01, 1 at 3.12 and 1 at 3.13 Å). S7 has 1 S at 2.09 Å, 2 Ta at 2.51 and 2.76 Å and 1 Tl at 3.47 Å. S9 has 1 S at 2.10 Å, 1 Ta at 2.46 Å (S–S–Ta 65°) and 2 Tl at 3.15 and 3.52 Å. S10 has 2 Ta at 2.50 and 2.51 Å (87° apart) and 2 Tl at 3.04 and 3.11 Å. S11 has 1 Ta at 2.32 Å and 4 Tl at 3.01 to 3.26 Å. The shortest Ta–Ta distance is 3.44 Å, Tl–Ta 3.76 Å and Tl–Tl 3.97 Å.", "Formation energy: −0.577 eV per atom, from hcp Tl (space group P6_3/mmc), bcc Ta (space group Im-3m) and orthorhombic S₈ (space group Fddd).", "Magnetism: no moments survive from a start with parallel spins.", "Band gap (PBE): 1.52 eV, indirect, from a point near k = (−0.15, 0.24, 0.11) to a point near k = (−0.28, 0.44, 0.57). At their nearest, the two edges' k-points lie 0.25 Å⁻¹ apart. The least direct gap is 1.55 eV, at a point near k = (−0.22, 0.4, 0.57). Spin–orbit coupling, which is left out, may narrow this gap. In our tests on 202 insulators with thallium, pooled over methods from PBE and r²SCAN to hybrids and G₀W₀, it took 0.15 eV off the gap in the median, and up to 1.0. Here k is in the reciprocal axes of the conventional cell."]}, "run_times": {"this_calculation": ["The learned potential PET-MAD, first guess at the structure, which DFT may not use (34 atoms): 15 s on 4 vCPUs (Intel Xeon).", "VASP, PBE single point (34 atoms, 8 k-points, spin-polarised, light settings): 4.0 min on 32 vCPUs (Intel Xeon).", "The learned potential PET-OMat, finite-difference Hessian to precondition DFT's relaxation, 2 runs (34 atoms): 12 to 13 s each on 4 vCPUs (Intel Xeon).", "VASP, PBE relaxation, 2 runs (34 atoms): 15 min (24 k-points, 3 steps) and 16 min (8 k-points, 6 steps) on 32 vCPUs.", "VASP, PBE single point with band energies (34 atoms, 18 k-points, bands at 145 k-points): 26 min on 32 vCPUs (AMD EPYC).", "Together these used 33 vCPU-hours."]}}